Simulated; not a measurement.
{"formula": "MnGa2S4", "space_group": "I-42m", "property": "Bader charges", "method": {"name": "r²SCAN, with Bader's analysis of the density", "program": "our DFT code", "known_error": "In our tests on over 100 crystals, our DFT code's and VASP's mean charges of an element differed by 0.01 e in the median, and by about 0.3 e at most, in perchlorates, where our DFT code's match a calculation with all the electrons."}, "notes": ["A Bader charge is not an oxidation state: in a salt it's usually smaller, and in an alloy it also counts how the atoms share the space.", "Our own script averages the atoms' charges, and gives any maximum of the density on a bond between two like atoms of a non-metal or metalloid to those atoms.", "The remaining notes are on the crystal's structure and ground state.", "r²SCAN can choose the wrong magnetic order, or give one to a crystal that really has none."], "caution": "The crystal's structure or ground state is in some doubt; see the notes after the results.", "structure": {"cell": {"a": 5.189, "c": 11.246}, "sites": [["Mn", "2a", 0, 0, 0], ["Ga", "4d", 0, 0.5, 0.25], ["S", "8i", 0.2371, 0.2371, 0.3722]], "relaxed_in": "r²SCAN", "starting_structure": "a calculated one from the Alexandria database"}, "values": {"mean_charges_e": {"Mn": 1.23, "Ga": 1.32, "S": -0.97}, "mean_basin_volumes_Å3": {"Mn": 14.1, "Ga": 12.5, "S": 28.1}}, "ground_state": {"method": "r²SCAN", "program": "our DFT code", "energy_above_hull_meV_per_atom": 11, "magnetic_order": "antiferromagnetic"}, "notes_on_the_results": {"notes": ["The remaining notes are on the crystal's structure and ground state.", "The crystal lies 11 meV per atom above another structure of this formula, one from the Materials Project in space group I-4.", "Without a U, the gap in r²SCAN of a compound with moments on an open d shell can be several times too narrow."]}, "run_times": {"this_property": ["Our DFT code, r²SCAN single point with Bader charges (14 atoms, 128 k-points, spin-polarised): 17 s on 16 vCPUs (AMD EPYC)."]}}